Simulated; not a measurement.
{"formula": "Zr3Al", "space_group": "Pm-3m", "property": "surface energy and work function", "of": {"face": "(1 1 0)", "terminations": ["ZrAl, with 2 Zr at 1.55 Å beneath it as cut", "2 Zr, with ZrAl at 1.55 Å beneath it as cut"]}, "method": {"name": "r²SCAN on a slab", "program": "dft", "known_error": "In our r²SCAN tests, work functions were 0.2 eV too low on average and up to 0.7 (37 faces of 16 crystals), and five elements' mean surface energies within 21% of measurement; compounds' are untested."}, "notes": ["The surface stress is rough: in our test on one face of a metal, it went from 0.8 to 1.9 N/m with the mesh and the thickness.", "The cut breaks 22.1 Zr–Al (3.09 Å) and 22.1 Zr–Zr (3.09 Å) bonds per nm², for the two new faces together.", "The slab's two sides differ, so its energy and stress are their means, and any pair of numbers is in the order of the terminations.", "The slab is bare and stoichiometric. A learned potential (PET-OMat) chose its cut and starting positions, from which r²SCAN relaxed it, with its middle held. A reconstruction may have been missed, and no other thickness was tried."], "caution": "The crystal's structure or ground state is in some doubt; see the notes after the results.", "structure": {"cell": {"a": 4.377}, "sites": [["Zr", "3c", 0, 0.5, 0.5], ["Al", "1a", 0, 0, 0]], "relaxed_in": "r²SCAN", "starting_structure": "a calculated one from the Materials Project", "slab": {"atoms": 20, "thickness_A": 15.5, "surface_cell": {"a": 4.38, "b": 6.19, "gamma": 90.0}}}, "values": {"mean_surface_energy_J_per_m2": 2.0, "work_function_eV": [3.6, 3.42], "mean_tensile_surface_stress_averaged_over_directions_N_per_m": 2.1, "outer_atoms_move_out_from_slab_middle_A": [{"Zr": -0.08, "Al": -0.17}, {"Zr": -0.06}]}, "ground_state": {"method": "r²SCAN", "program": "dft", "energy_above_hull_meV_per_atom": 0, "magnetic_order": "none"}, "notes_on_the_results": {"notes": ["Another cut of this face gives 1.97 J/m².", "The remaining notes are on the crystal's structure and ground state.", "Learned potentials relaxed some other structures of this formula and put them higher, and DFT didn't calculate them, so one may still be lower."]}, "run_times": {"this_property": ["The learned potential PET-OMat, first guess at the structure, which DFT may not use (4 atoms): 10 s on 4 vCPUs (AMD EPYC).", "The learned potential PET-OMat, screening and relaxations of candidate slabs, 3 runs (at most 112 atoms): from 19 s (1 face) to 47 s (9 faces) on 16 vCPUs, summing to 95 s.", "r²SCAN relaxation in a fixed cell (16 atoms, 81 k-points, cell with vacuum, 4 steps): 38 s on 4 vCPUs (Intel Xeon 6975P-C).", "r²SCAN relaxation in a fixed cell, 3 runs (cell with vacuum, 5 steps): from 21 s (24 atoms, 36 k-points) to 91 s (40 atoms, 30 k-points) on 16 vCPUs, summing to 2.2 min.", "r²SCAN single point, 5 runs: from 7 s (4 atoms, 2,535 k-points) to 94 s (16 atoms, 169 k-points, cell with vacuum) on 4 vCPUs, summing to 3.3 min.", "r²SCAN single point, 3 runs (cell with vacuum): from 10 s (24 atoms, 81 k-points) to 33 s (40 atoms, 63 k-points) on 16 vCPUs (AMD EPYC), summing to 62 s.", "Together these used 94 vCPU-minutes.", "These runs were for 4 cuts of its faces together."]}}